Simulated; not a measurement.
{"formula": "Cs3Na2ZnF9", "space_group": "P-3m1", "property": "magnetic ordering temperature, exchange couplings and magnons", "method": {"name": "r²SCAN linear response, with a classical Monte Carlo", "program": "The DFT code and UppASD 6.0.2"}, "notes": ["These values belong to the calculated collinear order, which may well not be the real one, and another order would have others.", "The spins are turned slightly, with all the electrons free to relax, and the energy is mapped on E = −Σ J e·e over pairs of unit vectors, so a positive J favours parallel spins.", "The Curie–Weiss temperature is much rougher than an ordering temperature, and can have the wrong sign where couplings compete.", "A coupling's neighbours are the number of such pairs that an atom of its first site has, on average.", "An element's sites are numbered as they come in the structure.", "The remaining notes are on the crystal's structure and ground state.", "Without a U, r²SCAN can turn an insulating oxide or halide with moments into a metal.", "r²SCAN can give a metal moments that are too large, or that the real one lacks, and can choose the wrong order."], "caution": "Some of these results are doubtful; see the notes after them.", "values": {"curie_temperature_K": 75, "mean_field_temperature_K": 132, "curie_weiss_temperature_K": 56, "model_keeps_the_order": true, "magnon_bandwidth_meV": 475, "spin_wave_stiffness_meV_Å2": 257, "exchange_stiffness_pJ_per_m": 0.81, "mean_spins_with_what_they_induce_μB": {"Zn": 1.28, "F1": 0.24}, "chief_couplings": [{"pair": "F1–F1", "distance_Å": 3.09, "neighbours": 4, "J_meV": 7.94}, {"pair": "F1–F1", "distance_Å": 5.35, "neighbours": 4, "J_meV": -0.95}, {"pair": "F1–F1", "distance_Å": 6.17, "neighbours": 4, "J_meV": 1.06}, {"pair": "F1–F1", "distance_Å": 6.17, "neighbours": 2, "J_meV": 0.63}, {"pair": "Zn–F1", "distance_Å": 4.94, "neighbours": 12, "J_meV": 0.69}, {"pair": "Zn–F1", "distance_Å": 6.59, "neighbours": 12, "J_meV": -0.15}, {"pair": "Zn–Zn", "distance_Å": 6.17, "neighbours": 6, "J_meV": 1.63}]}, "structure": {"cell": {"a": 6.173, "c": 7.702}, "sites": [["Cs", "1a", 0, 0, 0], ["Cs", "2d", "1/3", "2/3", 0.3215], ["Na", "2d", "1/3", "2/3", 0.8206], ["Zn", "1b", 0, 0, 0.5], ["F", "3e", 0.5, 0, 0], ["F", "6i", 0.1485, 0.8515, 0.6437]], "relaxed_in": "r²SCAN", "starting_structure": "a calculated one from the Alexandria database"}, "ground_state": {"method": "r²SCAN", "program": "dft", "energy_above_hull_meV_per_atom": 32, "magnetic_order": "ferromagnetic"}, "notes_on_the_results": {"notes": ["No d or f shell in it has a moment of over 0.25 μB, so the model takes the atoms with the largest moments for its spins. Such moments needn't act as rigid spins, so its temperatures may be far off.", "An oxide or a halide without a gap is often a false metal, whose couplings can be far from the real crystal's.", "In this calculation it is a metal. The moment on F2 (0.16 μB) counts as induced, and not as a spin. Induced moments are by Hirshfeld's partitioning.", "All of one atom's couplings add up to: Zn +16.3, F1 +35.6 meV. The model fades them out between 12 and 24 Å, and each sum is of the faded ones, though the chief couplings are given whole.", "In the model this order is stable against every small turn, so no spiral, canting or other order lies lower.", "Pairs with the small moments of F1 carry 94% of the couplings. Such moments change their size as they turn, which the model leaves out, so the temperatures are rough.", "The magnons are from linear spin-wave theory without anisotropy. Their stiffness is the geometric mean of three principal values that run from 100 to 410 meV Å². The higher magnons would be broadened by the electrons' spin flips.", "The response is on a k-mesh of 448 points, with a smearing of 0.1 eV.", "A metal's distant couplings converge slowly. In our test on 142 metals of up to 16 atoms, by the force theorem, a k-mesh 1.5 times as fine, with the couplings faded out by 36 Å, changed the mean-field temperature by a median 1%. It changed those stiffnesses and magnon speeds that we would give as values by a median 3%, and one in ten by over 14%, and it reversed the order's stability against small turns in 9 of the metals.", "The remaining notes are on the crystal's structure and ground state.", "The Zn ions lie on a symmetry axis and, by a rough count from the net moment, may have their d level partly filled. Uniform strains that split it led to no clearly lower state, but no run started from a Jahn–Teller distortion that alternates from ion to ion. So r²SCAN could have missed a gap that needs such a distortion, or an order of the orbitals or charges.", "The ground state's Fermi level lies about 0.2 eV below a gap of about 7.3 eV, with 2 holes between them for every 15 atoms."]}, "run_times": {"this_property": ["r²SCAN single point (15 atoms, 72 k-points, spin-polarised, light settings): 20 s on 4 vCPUs (Intel Xeon).", "r²SCAN single point with exchange couplings (15 atoms, 448 k-points, spin-polarised): 9.8 min on 8 vCPUs (Intel Xeon).", "UppASD, classical Heisenberg Monte Carlo temperature scan with the model's ground state and spin waves (4 spins and 1,824 couplings per cell, supercells of some thousands of spins): 2.6 min on 2 vCPUs (AMD EPYC).", "Together these used 85 vCPU-minutes."]}}